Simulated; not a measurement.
{"formula": "Eu2SnBr6", "space_group": "R-3m", "property": "Mössbauer parameters", "of": {"nucleus": "119Sn"}, "method": {"name": "r²SCAN+rVV10", "program": "dft", "known_error": "In our tests its isomer shifts missed 27 measured ones by 0.12 mm/s on average, and its splittings were typically a quarter off, and too large for tin(II)."}, "notes": ["The parameters are for atoms at rest. Velocities are for the γ ray of 23.87 keV. The splitting has the sign of eQVzz, for the excited level's tabulated quadrupole moment Q of −132 mb (Stone, IAEA, INDC(NDS)-0833, 2021).", "The hyperfine field rests on the calculated magnetic order, leaves out its orbital and dipolar parts, and isn't given as a value. At Sb in Pd₂MnSb it was 15% too large (Phys. Rev. C 13, OSTI 7362589).", "The isomer shift is against CaSnO₃ or SnO₂, from the density at the nucleus by a straight line that is fitted to the measured shifts of 27 sites. How well it ranks similar crystals hasn't been tested.", "Spin–orbit coupling is left out, which can move the gradients at and beside Eu and Sn. In our tests it moved some heavy elements' by next to nothing, and Bi's in Bi₂Se₃ by over half.", "The gradients are those of the magnetic state, whose order, uneven filling of the orbitals or slight distortion can give a site a gradient or an asymmetry that the structure's symmetry forbids.", "The remaining notes are on the crystal's structure and ground state.", "r²SCAN can make the volume of a compound of divalent Eu 5% too small."], "caution": "The crystal's structure or ground state is in some doubt; see the notes after the results.", "values": {"sites": {"Sn": {"isomer_shift_mm_per_s": 4.26, "quadrupole_splitting_mm_per_s": -0.16, "Vzz_1e21_V_per_m2": 1.89, "asymmetry": 0, "Vzz_axis": "along c", "contact_hyperfine_field_T": null}}}, "structure": {"cell": {"a": 4.414, "c": 55.668}, "sites": [["Eu", "6c", 0, 0, 0.4439], ["Sn", "3a", 0, 0, 0], ["Br", "6c", 0, 0, 0.0819], ["Br", "6c", 0, 0, 0.1939], ["Br", "6c", 0, 0, 0.3046]], "relaxed_in": "r²SCAN+rVV10", "starting_structure": "a calculated one from the Open Quantum Materials Database"}, "ground_state": {"method": "r²SCAN+rVV10", "program": "dft", "energy_above_hull_meV_per_atom": 61, "magnetic_order": "ferromagnetic", "kind_of_order_is_decided_in_this_method": false}, "notes_on_the_results": {"notes": ["At Sn the calculation gives a contact hyperfine field of −0.2 T, counted as positive along the crystal's net spin moment.", "By Löwdin's projections, Sn's valence shell holds 1.98 s and 1.41 p electrons, of which the p orbital along the axis of Vzz holds 0.45 electrons, and the two across it 0.48 each on average. These counts move charge from anions to cations, so they compare only between sites with like neighbours, and to about 0.03 electron. In our tests an imbalance of under 0.2 electron followed the gradient poorly. In a few test crystals an s electron was worth about +3.6 mm/s of shift, and a p electron −0.4.", "The remaining notes are on the crystal's structure and ground state.", "The magnetic order is undecided, since the lowest states are too close to rank with confidence.", "r²SCAN puts europium's filled 4f states too high, which often closes a gap, and then makes its magnetic order unreliable. In that functional the crystal's electrons nearly fill whole bands, so the real one may well be a semiconductor.", "Spin–orbit coupling takes the ground state's density of states at the Fermi level from 0.15 to 0.28 per eV per atom.", "r²SCAN+rVV10 can choose the wrong magnetic order in a metal."]}, "run_times": {"this_property": ["r²SCAN+rVV10 single point with electric field gradients, 2 runs (9 atoms, spin-polarised): 24 s (675 k-points) and 41 s (1,568 k-points) on 16 vCPUs (AMD EPYC).", "r²SCAN+rVV10 single point (9 atoms, 361 k-points, spin-polarised): 55 s on 16 vCPUs (Intel Xeon).", "Together these used 32 vCPU-minutes."]}}